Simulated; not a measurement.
{"material": "amorphous SiO₂/largely crystalline HfO₂ with an oxide layer of 75% Y and 25% B", "family": "dipole layers between amorphous silica and largely crystalline hafnia", "design": {"dopant": "Y", "codopant": "B", "share": 25}, "added_cations_1e14_per_cm2": {"B": 1.81, "Y": 5.44}, "method": "Learned potentials made this structure. NEP89 quenched the two films, and PET-MAD relaxed them, and then, with every mass set to 25 u, melted the middle of the stack at 5000 K, held it at 3200 K for 4.5 ps, cooled it to 1400 K in 9 ps and then to 100 K, and relaxed it. r²SCAN at 500 eV (PAW, Γ point, dipole correction) then relaxed it for up to 12 steps, towards 0.12 eV/Å. Atoms tagged 0 stayed where the potentials put them, and those tagged 2 moved as one body. The undoped stacks' and crystalline oxides' values were calculated beforehand in the DFT code, with the same PAW files. A threshold shift is the vacuum step of a blank, which is the same stack with a layer of HfO₂, less this stack's.", "check_against_measurements": "This method missed its check: for six elements, differences between mean shifts were 0.32 V off, where 0.25 was allowed and predicting no change gives 0.44. That supports a large change's direction, and not its size. The other quantities are unchecked. No measured shift was compared for B. Measured with Y alone, in other stacks: −0.14 V for 0.1 nm of its oxide, and −0.22 V for 0.7 nm (Zheng et al., IEEE Transactions on Electron Devices, 2022).", "limits": "There is no silicon channel, gate metal or fixed charge, and the layer was put at the interface by hand. The potentials have no explicit long-range electrostatics. PET-MAD's energies favour large dipoles more than r²SCAN's do, so it probably exaggerates differences between layers. The slab's free faces can set its gap. The melt's height is fixed by an assumed volume for each oxide, which the added thickness mostly repeats.", "note": "This is one small glass. Its step scatters from glass to glass by 0.6 to 1.2 V, depending on the layer, so only the mean of many is a prediction. A state's shares are as the DFT code divides it among the atoms, and another division would give other shares.", "zero_of_the_shifts": "The blank only adds HfO₂ to HfO₂, which should shift nothing, yet its vacuum step lies 0.26 ± 0.05 V from that of the stack with no layer, for an unknown cause. So the zero of these shifts is unsure by about that much, and those from the blank were mostly more negative than the measured ones.", "threshold_shift_of_all_cells_V": {"mean": -0.289, "standard_error": 0.069, "cells": 127, "mean_from_the_stack_with_no_layer": -0.021}, "r2SCAN": {"vacuum_step_hafnia_less_silica_eV": -1.266, "slab_gap_eV": 4.293, "highest_filled_state_shares": {"O": 0.95, "Si": 0.0, "Hf": 0.05, "Y": 0.0, "B": 0.0}, "lowest_empty_state_shares": {"O": 0.46, "Si": 0.0, "Hf": 0.48, "Y": 0.05, "B": 0.0}, "threshold_shift_V": -0.322, "largest_force_left_eV_per_angstrom": 0.295, "dopants": {"B": {"effective_coordination_number": 2.99, "oxygen_bond_angstrom": 1.371, "share_of_its_oxygens_on_Si": 0.17, "share_of_its_oxygens_on_Hf": 0.83}, "Y": {"effective_coordination_number": 5.03, "oxygen_bond_angstrom": 2.253, "share_of_its_oxygens_on_Si": 0.46, "share_of_its_oxygens_on_Hf": 0.58}}, "Si_O_Si_bridges": 42, "oxygens_on_one_Si": 12, "O_O_bonds": 0}, "structure_from_the_learned_potentials": {"cell_angstrom": [10.5, 10.5, 29.0], "elements": "O Si O O Si O O O O O O O Si Si O O Si Si O O Si O O O O O O Si Si O Si Si O Si Si Si O Si O O O Si Si O O O O O Si Si O O Si Si O O O O O O Si O O O O Si O O O O Si O O O O Hf O O Hf O O O O O O O Hf O O O O O O Hf O O O O Hf O O O Hf Hf O O Hf Hf O O O O O O O O Hf O Hf O Hf Hf O Hf O Hf O Hf O Hf Hf O Hf O O Hf O Hf Hf O O Hf O Hf O O O O O Y Y O O O Y O O B B O Y Y Y O", "tags": "11101010001001110000010010011111101100010101111100010010000101001011001012222211221111222121212211221211112221111112122212222121211121212221121111111111111111111111", "positions_angstrom": [[2.199, 5.253, 10.094], [2.489, 7.516, 13.716], [10.354, 1.582, 10.85], [10.174, 3.996, 5.262], [5.522, 3.144, 11.129], [6.128, 1.006, 5.74], [5.809, 1.788, 10.264], [4.032, 7.667, 8.363], [0.287, 7.834, 7.578], [8.171, 8.088, 7.927], [3.057, 0.8, 12.313], [9.475, 1.37, 5.653], [5.433, 10.312, 6.634], [2.948, 3.952, 9.478], [9.855, 8.588, 9.91], [8.097, 1.09, 9.487], [9.619, 8.668, 8.327], [2.504, 10.096, 6.896], [2.319, 4.42, 5.64], [2.261, 8.677, 6.093], [0.765, 8.012, 6.033], [6.892, 6.947, 10.009], [1.303, 0.606, 6.523], [10.314, 9.224, 5.422], [6.403, 4.515, 10.842], [5.412, 8.695, 6.316], [7.575, 3.194, 5.564], [0.812, 3.843, 13.653], [3.997, 9.964, 12.191], [4.052, 3.544, 10.565], [6.003, 6.081, 11.048], [8.736, 1.168, 10.978], [10.062, 4.091, 9.888], [4.936, 7.294, 7.059], [2.821, 6.449, 10.962], [0.563, 3.028, 10.564], [6.409, 2.52, 7.866], [6.594, 1.3, 8.927], [6.242, 6.45, 7.506], [1.798, 2.799, 9.533], [8.523, 5.543, 8.486], [9.869, 8.994, 11.491], [10.264, 0.127, 6.307], [5.303, 10.37, 13.076], [1.071, 3.49, 12.036], [3.411, 8.731, 13.144], [2.297, 7.808, 10.266], [6.234, 6.623, 12.566], [9.132, 2.937, 5.97], [0.816, 5.0, 5.894], [6.099, 10.469, 8.117], [0.727, 9.633, 12.036], [6.217, 2.586, 6.241], [9.75, 4.507, 8.359], [9.484, 7.72, 12.398], [9.269, 3.171, 7.574], [0.504, 5.069, 7.492], [4.152, 6.164, 6.182], [0.719, 6.55, 5.33], [4.178, 9.484, 10.618], [3.755, 4.588, 6.413], [2.365, 6.422, 12.516], [2.544, 9.824, 8.488], [3.454, 4.271, 7.977], [8.736, 10.194, 11.661], [7.463, 6.754, 8.499], [5.607, 2.965, 12.739], [8.1, 2.252, 11.942], [3.888, 0.28, 6.493], [4.923, 3.544, 5.914], [3.314, 8.736, 9.421], [9.679, 10.195, 7.77], [3.773, 2.084, 17.808], [2.68, 2.398, 21.718], [10.454, 2.39, 21.913], [4.084, 7.64, 22.208], [2.712, 0.641, 23.669], [7.964, 0.642, 23.67], [0.046, 4.071, 18.439], [1.048, 8.035, 14.314], [10.448, 5.886, 21.917], [7.958, 4.141, 23.684], [6.565, 3.615, 18.747], [4.208, 4.095, 20.127], [7.531, 3.178, 16.013], [1.379, 3.142, 17.159], [9.331, 4.137, 22.209], [2.708, 4.138, 23.679], [0.273, 0.635, 23.728], [10.368, 6.108, 18.99], [2.671, 5.884, 21.721], [3.14, 6.929, 15.097], [7.921, 5.884, 21.723], [5.593, 5.352, 19.138], [7.931, 2.4, 21.723], [10.455, 9.385, 21.909], [7.172, 9.111, 16.712], [3.72, 7.371, 20.005], [1.422, 2.389, 23.301], [7.961, 7.638, 23.674], [5.395, 9.067, 18.999], [5.519, 7.644, 23.738], [8.892, 6.872, 17.903], [0.116, 10.044, 19.089], [3.921, 0.737, 20.14], [9.304, 3.824, 20.036], [4.084, 4.141, 22.208], [6.673, 2.392, 23.305], [5.2, 9.389, 21.916], [5.528, 0.901, 15.667], [1.436, 1.134, 19.157], [6.83, 1.089, 18.377], [9.87, 7.423, 16.221], [1.657, 4.263, 19.645], [9.027, 8.681, 18.876], [0.269, 7.638, 23.733], [9.695, 6.963, 14.213], [5.524, 0.641, 23.731], [9.336, 7.636, 22.205], [5.517, 4.141, 23.737], [3.524, 9.395, 19.378], [4.09, 0.643, 22.204], [2.709, 7.638, 23.676], [6.668, 5.89, 23.308], [5.205, 2.393, 21.915], [7.975, 2.365, 19.576], [5.197, 5.892, 21.922], [1.986, 1.125, 16.956], [2.678, 9.388, 21.72], [1.937, 6.374, 19.605], [7.15, 9.622, 18.533], [7.101, 6.586, 18.643], [1.421, 9.385, 23.301], [9.045, 4.823, 17.04], [7.93, 9.388, 21.721], [2.929, 2.54, 19.629], [0.267, 4.136, 23.735], [9.341, 0.637, 22.203], [6.671, 9.39, 23.303], [3.01, 9.76, 17.459], [9.141, 0.684, 19.993], [1.417, 5.885, 23.305], [7.482, 7.698, 14.3], [5.66, 2.406, 16.988], [8.064, 5.54, 13.697], [2.12, 6.29, 17.638], [10.142, 2.728, 13.989], [2.223, 0.869, 15.026], [0.259, 5.304, 14.053], [1.571, 8.166, 16.571], [7.875, 3.337, 13.703], [1.407, 8.467, 19.291], [2.276, 3.582, 14.292], [9.083, 2.63, 17.775], [3.069, 4.824, 16.108], [4.647, 5.246, 17.557], [4.433, 6.353, 10.834], [8.494, 3.553, 16.895], [7.215, 6.622, 13.506], [4.718, 3.431, 15.575], [1.028, 0.899, 13.071], [4.165, 1.916, 14.064], [5.988, 9.351, 14.954], [0.416, 10.243, 17.156]]}, "structure_after_r2SCAN": {"cell_angstrom": [10.5, 10.5, 29.0], "elements": "O Si O O Si O O O O O O O Si Si O O Si Si O O Si O O O O O O Si Si O Si Si O Si Si Si O Si O O O Si Si O O O O O Si Si O O Si Si O O O O O O Si O O O O Si O O O O Si O O O O Hf O O Hf O O O O O O O Hf O O O O O O Hf O O O O Hf O O O Hf Hf O O Hf Hf O O O O O O O O Hf O Hf O Hf Hf O Hf O Hf O Hf O Hf Hf O Hf O O Hf O Hf Hf O O Hf O Hf O O O O O Y Y O O O Y O O B B O Y Y Y O", "tags": "11101010001001110000010010011111101100010101111100010010000101001011001012222211221111222121212211221211112221111112122212222121211121212221121111111111111111111111", "positions_angstrom": [[2.126, 5.186, 10.018], [2.437, 7.424, 13.556], [10.367, 1.464, 10.703], [10.174, 3.996, 5.262], [5.462, 3.092, 11.086], [6.128, 1.006, 5.74], [5.781, 1.735, 10.248], [4.032, 7.667, 8.363], [0.287, 7.834, 7.578], [8.171, 8.088, 7.927], [3.116, 0.704, 12.161], [9.475, 1.37, 5.653], [5.433, 10.312, 6.634], [2.911, 3.891, 9.437], [9.848, 8.55, 9.895], [8.101, 1.036, 9.409], [9.619, 8.668, 8.327], [2.504, 10.096, 6.896], [2.319, 4.42, 5.64], [2.261, 8.677, 6.093], [0.765, 8.012, 6.033], [6.876, 6.912, 10.008], [1.303, 0.606, 6.523], [10.314, 9.224, 5.422], [6.33, 4.456, 10.767], [5.412, 8.695, 6.316], [7.575, 3.194, 5.564], [0.758, 3.673, 13.558], [4.012, 9.836, 12.087], [3.975, 3.462, 10.558], [5.934, 6.021, 10.974], [8.752, 1.105, 10.881], [10.06, 4.046, 9.878], [4.936, 7.294, 7.059], [2.774, 6.385, 10.854], [0.556, 2.929, 10.467], [6.409, 2.52, 7.866], [6.594, 1.3, 8.927], [6.242, 6.45, 7.506], [1.775, 2.728, 9.417], [8.523, 5.543, 8.486], [9.799, 8.928, 11.467], [10.264, 0.127, 6.307], [5.279, 10.128, 13.058], [1.093, 3.3, 11.956], [3.268, 8.643, 12.931], [2.26, 7.775, 10.216], [6.083, 6.509, 12.522], [9.132, 2.937, 5.97], [0.816, 5.0, 5.894], [6.099, 10.469, 8.117], [0.671, 9.5, 12.035], [6.217, 2.586, 6.241], [9.75, 4.507, 8.359], [9.343, 7.647, 12.313], [9.269, 3.171, 7.574], [0.504, 5.069, 7.492], [4.152, 6.164, 6.182], [0.719, 6.55, 5.33], [4.246, 9.389, 10.53], [3.755, 4.588, 6.413], [2.345, 6.275, 12.411], [2.544, 9.824, 8.488], [3.454, 4.271, 7.977], [8.711, 10.164, 11.624], [7.463, 6.754, 8.499], [5.587, 2.862, 12.683], [8.119, 2.246, 11.766], [3.888, 0.28, 6.493], [4.923, 3.544, 5.914], [3.295, 8.704, 9.388], [9.679, 10.195, 7.77], [3.642, 1.702, 17.505], [2.505, 2.061, 21.348], [10.28, 2.053, 21.542], [3.91, 7.302, 21.838], [2.538, 0.304, 23.298], [7.789, 0.305, 23.299], [-0.145, 3.773, 18.18], [0.979, 7.789, 14.183], [10.273, 5.549, 21.547], [7.783, 3.804, 23.313], [6.362, 3.306, 18.507], [3.945, 3.805, 19.712], [7.379, 2.866, 15.755], [1.18, 2.389, 17.478], [9.156, 3.8, 21.838], [2.533, 3.801, 23.308], [0.099, 0.298, 23.357], [10.264, 5.806, 18.648], [2.497, 5.547, 21.35], [3.207, 6.9, 14.902], [7.747, 5.547, 21.352], [5.416, 5.159, 18.936], [7.756, 2.063, 21.352], [10.28, 9.048, 21.539], [7.174, 8.703, 16.718], [3.643, 6.978, 19.657], [1.247, 2.052, 22.93], [7.786, 7.3, 23.303], [5.263, 8.738, 18.778], [5.345, 7.307, 23.368], [8.713, 6.575, 17.659], [0.016, 9.578, 18.893], [3.912, 0.428, 19.802], [9.112, 3.546, 19.715], [3.909, 3.804, 21.837], [6.498, 2.055, 22.935], [5.026, 9.052, 21.546], [5.469, 0.564, 15.553], [1.559, 0.35, 19.055], [6.684, 0.714, 18.182], [9.763, 7.161, 16.032], [1.391, 3.925, 19.488], [8.93, 8.222, 18.845], [0.095, 7.301, 23.362], [9.598, 6.775, 14.06], [5.349, 0.304, 23.36], [9.161, 7.298, 21.835], [5.342, 3.804, 23.366], [3.371, 9.104, 19.102], [3.915, 0.305, 21.834], [2.534, 7.3, 23.305], [6.493, 5.553, 22.938], [5.03, 2.056, 21.545], [7.8, 2.052, 19.254], [5.023, 5.555, 21.551], [1.925, 0.603, 16.727], [2.504, 9.051, 21.349], [1.85, 5.937, 19.276], [7.066, 9.27, 18.543], [7.0, 6.267, 18.546], [1.246, 9.048, 22.93], [8.866, 4.542, 16.741], [7.756, 9.051, 21.35], [2.647, 2.204, 19.244], [0.092, 3.799, 23.364], [9.166, 0.3, 21.832], [6.496, 9.052, 22.932], [2.975, 9.346, 17.127], [9.004, 0.328, 19.634], [1.242, 5.548, 22.934], [7.396, 7.501, 14.253], [5.546, 2.064, 16.861], [7.969, 5.391, 13.516], [1.994, 5.713, 17.284], [10.119, 2.535, 13.884], [2.2, 0.63, 14.813], [0.157, 5.128, 13.849], [1.451, 7.742, 16.418], [7.839, 3.2, 13.571], [1.339, 7.991, 18.909], [2.189, 3.435, 14.263], [8.914, 2.341, 17.487], [3.281, 4.78, 15.722], [4.692, 5.275, 17.251], [4.378, 6.282, 10.691], [8.335, 3.265, 16.618], [7.111, 6.471, 13.413], [4.704, 3.163, 15.44], [1.059, 0.82, 12.902], [4.211, 1.633, 13.959], [5.839, 8.994, 15.017], [0.316, 9.801, 16.95]]}, "run_times": ["melt and quench of 2 cells with the learned potential PET-MAD, 64 runs (164 atoms): 1,966 to 5,581 s each on 4 vCPUs (AMD EPYC, Intel Xeon).", "r²SCAN relaxation, 127 runs (164 atoms): 121 to 955 s each on 16 vCPUs (AMD EPYC, Intel Xeon).", "HSE06 single point, 4 runs (164 atoms): 541 to 671 s each on 16 vCPUs (AMD EPYC)."]}